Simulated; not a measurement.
{"formula": "CeNdGeCl2", "space_group": "P3m1", "property": "Bader charges", "method": {"name": "r²SCAN+rVV10, with Bader's analysis of the density", "program": "our DFT code", "known_error": "In our tests on ten compounds of lanthanides with 4f in the core, our DFT code's charge on the lanthanide was 0.03 to 0.08 e higher than VASP's, and no other element's differed by more."}, "notes": ["A Bader charge is not an oxidation state: in a salt it's usually smaller, and in an alloy it also counts how the atoms share the space.", "Our own script averages the atoms' charges, and gives any maximum of the density on a bond between two like atoms of a non-metal or metalloid to those atoms.", "The remaining notes are on the crystal's structure and ground state.", "Nd is calculated as trivalent, with its 4f electrons held in the core, so their moment and levels are left out. Its PAW file is pslibrary's, regenerated with an added f projector that was set by agreement with VASP.", "Beside the open 4f shell of trivalent Ce, Eu or Yb, the gap in r²SCAN+rVV10 usually opens at the 4f levels, and was 4 to 8 times too narrow in our tests on five oxides.", "r²SCAN+rVV10 can choose the wrong magnetic order, or give one to a crystal that really has none."], "caution": "The crystal's structure or ground state is in some doubt; see the notes after the results.", "structure": {"cell": {"a": 4.295, "c": 8.934}, "sites": [["Ce", "1a", 0, 0, 0], ["Nd", "1b", "1/3", "2/3", 0.3776], ["Ge", "1c", "2/3", "1/3", 0.1897], ["Cl", "1a", 0, 0, 0.5481], ["Cl", "1b", "1/3", "2/3", 0.8304]], "relaxed_in": "r²SCAN+rVV10", "starting_structure": "a calculated one from the Open Quantum Materials Database"}, "values": {"mean_charges_e": {"Ce": 1.69, "Nd": 1.74, "Ge": -1.86, "Cl": -0.79}, "mean_basin_volumes_Å3": {"Ce": 22.3, "Nd": 21.2, "Ge": 35.0, "Cl": 31.6}}, "ground_state": {"method": "r²SCAN+rVV10", "program": "our DFT code", "energy_above_hull_meV_per_atom": 0, "magnetic_order_without_the_4f_moments_of_Nd": "antiferromagnetic"}, "notes_on_the_results": {"notes": ["The remaining notes are on the crystal's structure and ground state.", "The crystal's relaxation moved far from the starting structure.", "r²SCAN leaves the 4f electron of trivalent Ce at the Fermi level, which can make an insulator a metal. A partly filled 4f shell has several states in r²SCAN, and a calculation can end in one that is up to 0.1 eV per atom above the lowest. Nd is really divalent in salts such as its diiodide, but is held trivalent here. So this crystal may really lie above a mixture that holds Nd²⁺."]}, "run_times": {"this_property": ["Our DFT code, r²SCAN+rVV10 single point with Bader charges, with its SCF unconverged (20 atoms, 216 k-points, spin-polarised): 32 min on 16 vCPUs (Intel Xeon).", "Our DFT code, r²SCAN+rVV10 single point with Bader charges (20 atoms, 216 k-points, spin-polarised): 25 min on 32 vCPUs (Intel Xeon).", "Together these used 22 vCPU-hours."]}}